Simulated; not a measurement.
{"film": "amorphous In–Ga–Zn oxide (In:Ga:Zn = 1:3:2)", "defect": "one added H", "method": "Plane-wave PAW DFT in VASP 6.6.1, with the potentials In_d, Ga_d_GW, Zn, O and H, at 450 eV, in a periodic amorphous cell of about 72 metal atoms, made self-consistent at the one k-point (¼, ¼, ¼). Each run begins with a rough one in PBEsol, which in a charged cell gives a BRMIX warning, as it starts from neutral atoms. Every run is a single point at a structure that r²SCAN relaxed in our DFT code, in a cell that a learned potential had quenched. A defect's structure is a minimum from a search about one site. It needn't be the lowest there, nor its charge the stable one. The cell has one defect for about 100 O, and a uniform background cancels any charge. Its O are matched to the perfect film's by the least movement, which also names any vacant site, and a distance from the defect is from the nearest of that site and its H. r²SCAN and LAK are meta-GGAs, and HSE06 is a screened hybrid. A quadrupole coupling, as NMR sees it, is C_Q = eQV_zz/h, where V_zz is the largest principal value in size of the electric field gradient at the nucleus, with the atoms at rest and no spin. η is that tensor's asymmetry, from 0 to 1, and near 1 the sign of C_Q means little. Q is 2.85783 for ²H, −25.58 for ¹⁷O, 772 for ¹¹⁵In, 107 for ⁷¹Ga and 122 for ⁶⁷Zn, in mb (Pyykkö, Mol. Phys. 116, 1328, 2018), the last good to 8%. The cores are frozen, so their polarisation is left out. The atoms described are any H, any hydroxyl's O, the nearest metal to any H on metal and, where electrons are trapped, the nearby metal or pair of metals whose spheres gain most s electrons in r²SCAN. Beside an H, those must also match the metals that hold the electrons in our DFT code. If that leaves no O or no metal, the most changed one is added, which is that within 4 Å whose 1s level the defect moves most, up or down. In, Ga and Zn count as bonded to O within 2.65, 2.35 and 2.5 Å, and to H within 2.45, 2.2 and 2.25, and H to O within 1.3.", "film's_making": "The film is modelled by 8 cubic, periodic and stoichiometric cells of 168 atoms, with no surface and no hydrogen of their own. A learned potential cooled each from a melt, at 10 K/ps from 1,900 to 700 K, at no pressure. r²SCAN relaxed the cells to zero pressure, though a cube keeps a shear stress of about 1 GPa, and aged them: it put a vacancy (neutral, and +2) or a proton at each O, or a hydride beside each metal atom, relaxed, undid that and relaxed again, and kept any form that was over 0.04 eV lower with no O–O or metal–metal bond. A wider search can still find lower ones. A sputtered or ALD film isn't made so, and its structure may differ.", "known_errors": "Against PySCF's r²SCAN with all electrons in 11 small molecules, the gradients at In, Ga and Zn were on average 10 to 12% too small with the usual potentials, and 2 to 4% with semicore ones, which free the next s and p shells. With either they were about 4% too small at O, and 3% too large at H. In four cells of amorphous InGaZnO₄, semicore potentials raised In's by 10%, Ga's by 9% and Zn's by 4%. No value here is corrected for that. In five defects' cells with the usual potentials, a cutoff of 600 eV or four k-points moved an element's in r²SCAN by under 1% on average. No larger cell was tried, and no second code has repeated a film.", "lab_check": "Against seven measured couplings of Zn, Ga and O in crystalline oxides and hydroxides, r²SCAN's median miss was 20%, which misses our bar of 15%, LAK's 20% and HSE06's 18%. r²SCAN's were 20 to 26% too small at three Ga, 43% at the one Zn, and up to 17% too large at three O. With semicore potentials, which we tried afterwards, its median miss was 18%. We found none at In or H, or in a film.", "series": "Quadrupole couplings: added H atoms in amorphous In–Ga–Zn oxide (In:Ga:Zn = 1:3:2)", "cell": {"name": "cell 5, site 78", "atoms_with_no_defect": "In12 Ga36 Zn24 O96", "side_Å": 12.89, "film's_density_g/cm³": 5.48}, "charge": "−1", "hydrogen_is": "a hydroxyl", "atoms_within_4_Å_of_the_defect_or_described_below,_by_their_numbers_in_this_cell,_xyz_in_Å": "H 168: 0.00 0.00 0.00; O 145: 0.26 -0.57 0.74; O 136: 0.22 2.13 -0.63; Zn 61: -1.08 -1.51 1.90; Ga 35: 1.13 -2.47 0.26; Ga 23: -0.55 2.68 0.98; In 2: 2.28 0.32 1.81; O 97: 0.72 1.74 2.30; O 108: 2.85 0.84 -0.21; O 143: 1.96 -1.77 -1.46; Ga 31: 1.86 2.04 -1.53; In 3: -1.11 -2.61 -1.44; O 128: -1.82 -0.74 -2.57; O 107: -3.23 0.32 -0.08; O 156: 2.58 -1.67 1.23; O 158: -1.81 1.90 2.40; Ga 45: 3.26 -0.49 -1.41; O 167: 0.00 -3.11 1.83; Ga 28: -0.54 0.97 3.48; O 78: -0.37 -0.83 3.56; In 6: -3.06 0.90 -2.14; O 137: -2.97 -1.53 2.14; Ga 37: -3.72 -1.37 0.44", "about_this_form": ["Its H is bonded as at charge +1, and metals nearby trap the two further electrons. Except in Ga-rich films with no In, such forms nearly always lie over their site's form at +1 in HSE06, even with the Fermi level at the conduction edge."], "nuclei": [{"nucleus": "²H of atom 168", "is": "a hydroxyl's H", "neighbours_(and_how_many_O_each_metal_has)": "nearest O at 0.970 and 2.24 Å; its O has Zn at 2.00 Å (4 O), Ga at 2.14 Å (5 O), In at 2.46 Å (6 O)", "C_Q_MHz": {"r²SCAN": 0.286, "LAK": 0.286, "HSE06": 0.287}, "η": {"r²SCAN": 0.01, "LAK": 0.01, "HSE06": 0.02}}, {"nucleus": "¹⁷O of atom 145", "is": "a hydroxyl's O", "neighbours_(and_how_many_O_each_metal_has)": "Zn at 2.00 Å (4 O), Ga at 2.14 Å (5 O), In at 2.46 Å (6 O); H at 0.970 Å", "from_the_defect_Å": 0.97, "in_the_perfect_film": "Ga at 1.82 Å (4 O), Zn at 1.94 Å (4 O), In at 2.08 Å (5 O)", "moved_from_there_Å": 1.83, "in_the_perfect_film_in_r²SCAN": {"C_Q_MHz": 5.56, "η": 0.44}, "C_Q_MHz": {"r²SCAN": -6.41, "LAK": -6.67, "HSE06": -6.47}, "η": {"r²SCAN": 0.3, "LAK": 0.3, "HSE06": 0.3}}, {"nucleus": "¹¹⁵In of atom 3", "is": "a metal with a share of the trapped electrons", "neighbours": "O at 2.28, 2.30, 2.31 and 2.40 Å; nearest metal Ga at 2.81 Å", "from_the_defect_Å": 3.18, "in_the_perfect_film": "O at 2.08, 2.14, 2.16, 2.19 and 2.20 Å; nearest metal Ga at 2.98 Å", "moved_from_there_Å": 0.49, "s_electrons_gained_in_r²SCAN": 0.27, "in_the_perfect_film_in_r²SCAN": {"C_Q_MHz": -124, "η": 0.62}, "C_Q_MHz": {"r²SCAN": -161, "LAK": -181, "HSE06": -176}, "η": {"r²SCAN": 0.21, "LAK": 0.18, "HSE06": 0.18}}], "other_atoms_within_4_Å": {"columns": "the atom (and its neighbours), its distance from the defect in Å, C_Q in MHz in the perfect film in r²SCAN, the same here in r²SCAN, LAK and HSE06, and η here in r²SCAN", "rows": ["O 136 (Ga3) 2.24 4.56 -4.93 -4.66 -5.11 0.62", "Zn 61 (4 O) 2.66 11.7 -15.6 -15.8 -16.3 0.87", "Ga 35 (5 O, was 4 O) 2.73 16.5 -9.0 -10.1 -9.2 0.48", "Ga 23 (5 O) 2.91 11.8 8.9 9.1 9.4 0.44", "In 2 (6 O) 2.93 214 265 263 278 0.43", "O 97 (In2Ga2) 2.97 -0.74 -1.25 -1.16 -1.30 0.74", "O 108 (In2Ga2) 2.97 1.50 1.37 1.35 1.37 0.54", "O 143 (Ga3) 3.02 5.54 5.79 5.40 5.99 0.34", "Ga 31 (5 O) 3.15 12.4 12.7 12.8 13.3 0.45", "O 128 (In2Ga) 3.24 5.79 5.58 5.12 5.85 0.29", "O 107 (InGaZn) 3.25 5.31 5.06 4.71 5.27 0.40", "O 156 (InGa2) 3.31 5.41 5.07 4.77 5.27 0.30", "O 158 (Ga2Zn2) 3.56 -2.74 -2.85 -2.78 -2.92 0.77", "Ga 45 (4 O) 3.58 19.6 23.3 23.5 24.4 0.23", "O 167 (GaZn3, was Zn4) 3.61 1.87 4.81 4.56 5.03 0.45", "Ga 28 (4 O) 3.65 22.3 19.6 19.7 20.5 0.89", "O 78 (GaZn3, was InGaZn2) 3.68 -3.42 -4.21 -4.10 -4.31 0.14", "In 6 (5 O) 3.84 -272 234 230 248 0.82", "O 137 (Ga2Zn) 3.97 4.87 4.65 4.33 4.81 0.65", "Ga 37 (4 O) 3.98 -10.7 -11.9 -11.9 -12.6 0.41"]}, "run_times": ["r²SCAN ground state, with core levels and field gradients, in VASP, 2 runs (168 to 169 atoms): 504 to 777 s each on 16 vCPUs (AMD EPYC, Intel Xeon).", "LAK ground state, with core levels and field gradients, in VASP (169 atoms): 807 s on 16 vCPUs (AMD EPYC).", "HSE06 ground state, with core levels and field gradients, in VASP (169 atoms): 3,437 s on 16 vCPUs (AMD EPYC)."]}